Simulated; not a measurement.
{"formula": "Ca2Au2Zn3", "space_group": "C2/m", "property": "electric field gradients and quadrupole couplings", "method": {"name": "r²SCAN", "program": "dft", "known_error": "These runs use's own PAW data, which differ from the ground state's."}, "notes": ["The gradients are for atoms at rest. Vzz is the tensor's principal value of largest size. A coupling is the size of eQVzz/h, for the isotope's tabulated quadrupole moment Q (Stone, IAEA, INDC(NDS)-0833, 2021). A site's number counts its element's sites in the structure's order.", "Spin–orbit coupling is left out, which can move the gradients at and beside Au. In our tests it moved some heavy elements' by next to nothing, and Bi's in Bi₂Se₃ by over half."], "caution": "Some of these results are doubtful; see the notes after them.", "structure": {"cell": {"a": 10.24, "b": 4.377, "c": 6.851, "beta": 113.07}, "sites": [["Ca", "4i", 0.3514, 0, 0.233], ["Au", "4i", 0.3597, 0, 0.7801], ["Zn", "2a", 0, 0, 0], ["Zn", "4i", 0.113, 0, 0.4299]], "relaxed_in": "r²SCAN", "starting_structure": "a calculated one from the Alexandria database"}, "values": {"sites": {"Ca": {"Vzz_1e21_V_per_m2": -1.59, "asymmetry": 0.71, "isotope": "43Ca", "quadrupole_coupling_size_MHz": 1.57, "highest_NQR_line_MHz": 0.318}, "Au": {"Vzz_1e21_V_per_m2": 18.5, "asymmetry": 0.22, "Vzz_axis": "towards a neighbouring Ca", "isotope": "197Au", "quadrupole_coupling_size_MHz": 244, "highest_NQR_line_MHz": 123}, "Zn1": {"Vzz_1e21_V_per_m2": 7.76, "asymmetry": 0.06, "isotope": "67Zn", "quadrupole_coupling_size_MHz": 22.9, "highest_NQR_line_MHz": 6.86}, "Zn2": {"Vzz_1e21_V_per_m2": -1.75, "asymmetry": 0.67, "isotope": "67Zn", "quadrupole_coupling_size_MHz": 5.15, "highest_NQR_line_MHz": 1.44}}}, "ground_state": {"method": "r²SCAN", "program": "dft", "energy_above_hull_meV_per_atom": 47, "magnetic_order": "none"}, "notes_on_the_results": {"notes": ["By Löwdin's projections in the DFT code, Au's d orbitals hold 9.72 electrons, and dxy + dx²−y² − (dxz + dyz)/2 − dz² is 0.00, with z along the axis of Vzz. These counts move charge from anions to cations, so they compare only between sites with like neighbours, and to about 0.03 electron. A positive imbalance makes Vzz more positive, but uneven p orbitals, which aren't counted, often outweigh it.", "The gradient at Au is less sure than the known error says. Those of linear gold(I) were 11 to 38% too small, and those of square-planar gold(III) up to 1.9 mm/s off, most of all where the measured one is near zero.", "At Ca, Zn1 and Zn2, a coarser mesh of k-points may change the gradient by up to a quarter, or by 0.04 × 10²¹ V/m² where it is small."]}, "run_times": {"this_property": ["r²SCAN single point with electric field gradients (7 atoms, 2,800 k-points): 24 s on 16 vCPUs (Intel Xeon).", "r²SCAN single point with electric field gradients on a coarser k-mesh as a check (7 atoms, 1,470 k-points): 2.3 min on 4 vCPUs (Intel Xeon).", "r²SCAN single point (7 atoms, 672 k-points): 11 s on 16 vCPUs (AMD EPYC).", "Together these used 18 vCPU-minutes."]}}